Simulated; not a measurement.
{"formula": "KPa2O5F", "space_group": "P4/mmm", "property": "refractive index and optical absorption", "method": {"name": "r²SCAN with spin–orbit coupling, by independent particles, with the shift that would give HSE06's gap without the coupling, and without excitons, local fields or phonons", "program": "dft", "known_error": "In our tests it missed 15 measured gaps of compounds of Tl, Pb or Bi by 0.4 eV on average, mostly too low, and eight refractive indices were 4% too high."}, "notes": ["Each transition is smeared by 0.1 eV, which limits how well an onset is placed.", "r²SCAN misplaces the f levels of Pa, so the transitions from or to them are unreliable.", "The remaining notes are on the crystal's structure and ground state.", "Few compounds of Pa have been made, so a missing competing phase is likelier than usual.", "Where empty 5f levels set the gap, that in r²SCAN can be far narrower than a hybrid functional's, and we haven't tested it against measurement.", "With spin–orbit coupling a gap in r²SCAN is usually too narrow, so it needn't be nearer the real one than the gap without."], "structure": {"cell": {"a": 4.277, "c": 8.984}, "sites": [["K", "1a", 0, 0, 0], ["Pa", "2h", 0.5, 0.5, 0.2411], ["O", "1c", 0.5, 0.5, 0], ["O", "4i", 0, 0.5, 0.2294], ["F", "1d", 0.5, 0.5, 0.5]], "relaxed_in": "r²SCAN", "starting_structure": "a calculated one from the Alexandria database"}, "values": {"refractive_index_at_long_wavelengths": 1.83, "electronic_permittivity": 3.35, "refractive_index_at_589_nm": 1.86, "refractive_index_at_589_nm_by_polarisation": {"across c": 1.91, "along c": 1.77}, "birefringence_at_long_wavelengths": 0.132, "birefringence_at_589_nm": 0.142, "abbe_number": 35, "onset_of_direct_absorption_at_1_per_μm_eV": 5.07, "onset_above_band_gap_eV": 0.7, "onset_of_direct_absorption_at_10_per_μm_eV": 5.41, "direct_absorption_at_589_nm_per_μm": 0, "efficiency_of_an_ideal_solar_cell_0.5_μm_thick_by_direct_absorption_percent": 0.0}, "ground_state": {"method": "r²SCAN", "program": "dft", "energy_above_hull_meV_per_atom": 67, "magnetic_order": "none"}, "notes_on_the_results": {"notes": ["Every transition is moved up by 1.57 eV, which without the coupling would make the least direct gap 5.19 eV, as in HSE06. The coupling narrows r²SCAN's least direct gap by 0.53 eV, to 3.09 eV, which the shift makes 4.66 eV. It narrows r²SCAN's band gap by 0.69 eV, and the same change turns the 5.05 eV in HSE06 into 4.37 eV.", "Direct absorption that is under 1 per μm, but can still matter in a thick piece, begins at the least direct gap of 4.66 eV.", "Some polarisation reaches 1 per μm at 5.04 eV, and at 5.18 eV all of them do, a spread of 0.13 eV. By axis, it is first reached at 5.04 eV across c and 5.18 eV along c.", "Up to 12 eV, the mean ε₂, smoothed by 0.1 eV, has peaks of 3.0 at 6.4 eV, 4.3 at 7.8 eV and 3.7 at 9.1 eV.", "Without the coupling, by the same functional and shift, absorption would reach 1 per μm at 5.41 eV, which is 0.36 eV above its band gap of 5.05 eV; the spread between polarisations would be 0.17 eV; the index at 589 nm would be 1.87; the Abbe number would be 34.1; a film's efficiency would be 0.0%."]}, "run_times": {"this_property": ["r²SCAN single point (9 atoms, 64 k-points): 7 s on 4 vCPUs (Intel Xeon).", "HSE06 single point with band energies (9 atoms, 75 k-points, bands at 6 k-points): 53 s on 16 vCPUs (Intel Xeon).", "r²SCAN+SOC single point with band energies (9 atoms, 64 k-points, with a search for the band edges over many further k-points): 8 s on 16 vCPUs (Intel Xeon).", "r²SCAN+SOC single point with independent-particle optics (9 atoms, 128 k-points, 16,000-point k-mesh for the optics, 114 empty bands): 38 min on 32 vCPUs (Intel Xeon).", "r²SCAN single point with independent-particle optics (9 atoms, 128 k-points, 16,000-point k-mesh for the optics, 93 bands): 69 s on 16 vCPUs (Intel Xeon).", "r²SCAN single point with independent-particle optics (9 atoms, 100 k-points, 50-point k-mesh for the optics, 93 bands, k·p interpolation between the k-points): 61 s on 4 vCPUs (Intel Xeon).", "Together these used 21 vCPU-hours."]}}